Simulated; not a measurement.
{"material": "P6₃mc BeO(10-10) on Fm-3m Pt(100)", "what": "A dielectric film's permittivity, and the inverse capacitance of its ideal interface, calculated in r²SCAN+rVV10", "check_against_measurements": "The interface capacitance from this method failed its check against measurements, so it is only an ideal, abrupt interface's and shouldn't be taken for a real device's. On six measured capacitors it did worse than guessing, being about 60 m²/F too low for two of amorphous Al₂O₃, for which sapphire stood in, and from 7 too low to 9 too high for the others. The permittivities were far better than guessing, but also missed the bars that were set beforehand: the static one through a few crystals with soft modes, and the electronic one narrowly.", "cell": {"method": "Both lattices are from r²SCAN+rVV10 in VASP, and the electrode is strained to fit the film. This is the pair's smallest fit, whose faces needn't be those that would grow. The learned potential PET-MAD, with D3's dispersion, relaxed 32 placings and chose the endings and how the two lie. r²SCAN+rVV10 in our DFT code then relaxed the stack to 0.01 eV/Å, within any symmetry that it nearly had, and with the electrode's last 3 Å held where that potential left it. The DFT runs have no spin. It wasn't searched for unstable modes, and nothing tests whether the two would react.", "film": {"bulk_lattice_lengths_A": [2.689, 2.689, 4.366], "atoms": 80, "thickness_between_outer_atoms_A": 21.7, "plane_at_the_interface_before_relaxing": "2 Be and 2 O"}, "electrode": {"bulk_lattice_lengths_A": [3.935, 3.935, 3.935], "atoms": 15, "thickness_between_outer_atoms_A": 7.9, "plane_at_the_interface_before_relaxing": "3 Pt", "strain_in_the_plane": "+4.6% and −3.4%"}, "shortest_distance_across": "2.15 Å, from the electrode's Pt to the film's O"}, "definitions": "The permittivity is along the film's normal. For a film of thickness t, 1/C per area is t/(ε ε₀) plus this one interface's inverse capacitance, and a capacitor's other interface adds its own. t counts from where the film would begin if all its atoms had the density of its middle, and each Å by which that plane is moved into the film adds 11.29/ε m²/F. A negative value only means that the film acts thinner than t. The added oxide thickness is the same quantity in Å of SiO₂. The electrode's imperfect screening is included. A small part of that, the Fermi level's rise within its bands, was worked out from its levels outside the program. Here t counts from 1.16 Å above the electrode's highest atom. Our DFT code's own output counts t from the input's dielectric_boundary, midway between the two sides, and lacks that small part, so it prints another value.", "with_relaxed_ions": {"method": "r²SCAN+rVV10, on 10×3 k-points with 0.15 eV of Gaussian smearing. A charged sheet over the film draws in 3×10¹² electrons per cm², and the values come from a straight line through the potential's change in the film. The ions relax in its field, at 0 K, with the film free along its normal and in shear but clamped in its plane. Constant forces cancel those that the first relaxation left.", "program": "Our DFT code (PAW, 500 eV)", "known_error": "The permittivity was a median of 4% from measurements at room temperature, on 39 crystals, but four of the five measured above 30 came out 18 to 110% too high. The inverse capacitance failed its check, and in trials on about 40 stacks a thicker film, a tighter relaxation or an electrode's finer k-mesh moved it by up to 0.8 m²/F, but for one that then fell into another structure.", "errors_from_the_lines_bend_and_any_leak_alone": {"permittivity": 0.03, "inverse_capacitance_m2_per_F": 0.08}, "static_permittivity": 6.7, "inverse_interface_capacitance_m2_per_F": -1.0, "added_oxide_thickness_A": -0.3}, "with_frozen_ions": {"method": "r²SCAN+rVV10, on 10×3 k-points with 0.15 eV of Gaussian smearing. A charged sheet over the film draws in 3×10¹² electrons per cm², and the values come from a straight line through the potential's change in the film. The ions are frozen.", "program": "Our DFT code (PAW, 500 eV)", "known_error": "The permittivity was 5% too high on average, against 36 measured crystals. This inverse capacitance wasn't compared with measurements. A k-mesh twice as fine moved it by up to 0.3 m²/F on ten electrodes. VASP repeated it within 0.5 on five of the six stacks that had a value in both codes.", "errors_from_the_lines_bend_and_any_leak_alone": {"permittivity": 0.003, "inverse_capacitance_m2_per_F": 0.05}, "electronic_permittivity": 2.95, "inverse_interface_capacitance_m2_per_F": -0.8, "added_oxide_thickness_A": -0.3}, "bulk_crystal": {"method": "The dielectric response of the film's bulk crystal in r²SCAN+rVV10, along the film's normal, at 0 K and in a fixed cell", "program": "our DFT code", "known_error": "Against measurements, the electronic value was 5% too high on average (41 crystals). The static one was a median of 5% off (43), but up to 60% too high where a mode is soft, and over three times too high in rutile.", "pressure_at_this_lattice_GPa": -0.4, "static_permittivity": 6.71, "electronic_permittivity": 2.95}, "structure": {"about": "As relaxed above. The first 80 atoms are the film's.", "cell_in_the_plane_A": [[2.689, 0.0], [0.0, 8.732]], "symbols": "Be O Be O Be O Be O Be O Be O Be O Be O Be O Be O Be O Be O Be O Be O Be O Be O Be O Be O Be O Be O Be O Be O Be O Be O Be O Be O Be O Be O Be O Be O Be O Be O Be O Be O Be O Be O Be O Be O Be O Be O Pt Pt Pt Pt Pt Pt Pt Pt Pt Pt Pt Pt Pt Pt Pt", "positions_A": "1.34 4.27 37.25; 1.34 2.79 37.47; 2.69 2.24 36.84; 2.69 0.58 36.77; 2.69 4.40 35.14; 2.69 2.77 35.17; 1.34 2.24 34.42; 1.34 0.58 34.41; 1.34 4.41 32.84; 1.34 2.76 32.85; 2.69 2.23 32.08; 2.69 0.58 32.08; 2.69 4.41 30.52; 2.69 2.76 30.52; 1.34 2.23 29.75; 1.34 0.58 29.75; 1.34 4.41 28.20; 1.34 2.76 28.20; 2.69 2.23 27.42; 2.69 0.58 27.42; 2.69 4.41 25.87; 2.69 2.76 25.87; 1.34 2.23 25.09; 1.34 0.58 25.10; 1.34 4.41 23.54; 1.34 2.76 23.54; 2.69 2.23 22.77; 2.69 0.58 22.77; 2.69 4.41 21.22; 2.69 2.76 21.21; 1.34 2.23 20.43; 1.34 0.58 20.44; 1.34 4.41 18.89; 1.34 2.76 18.87; 0.00 2.23 18.10; 2.69 0.59 18.12; 0.00 4.41 16.53; 0.00 2.76 16.52; 1.34 2.17 15.77; 1.34 0.57 15.81; 1.34 8.63 37.25; 1.34 7.15 37.47; 2.69 6.61 36.84; 2.69 4.94 36.77; 2.69 8.76 35.14; 2.69 7.13 35.17; 1.34 6.61 34.42; 1.34 4.95 34.41; 1.34 8.78 32.84; 1.34 7.13 32.85; 2.69 6.60 32.08; 2.69 4.95 32.08; 2.69 8.78 30.52; 2.69 7.13 30.52; 1.34 6.60 29.75; 1.34 4.95 29.75; 1.34 8.78 28.20; 1.34 7.13 28.20; 2.69 6.60 27.42; 2.69 4.95 27.42; 2.69 8.78 25.87; 2.69 7.13 25.87; 1.34 6.60 25.10; 1.34 4.95 25.10; 1.34 8.78 23.54; 1.34 7.13 23.55; 2.69 6.60 22.77; 2.69 4.95 22.77; 2.69 8.78 21.22; 2.69 7.13 21.22; 1.34 6.59 20.45; 1.34 4.95 20.45; 1.34 0.05 18.89; 1.34 7.13 18.90; 2.69 6.59 18.15; 2.69 4.94 18.12; 0.00 0.05 16.54; 2.69 7.15 16.60; 1.34 6.61 15.90; 1.34 5.03 15.89; 1.34 2.63 6.00; 2.69 1.17 7.89; 1.34 2.59 9.81; 2.69 1.03 11.78; 1.34 2.62 13.46; 1.34 8.45 6.00; 2.69 7.00 7.89; 1.34 8.42 9.83; 0.00 6.95 11.84; 1.34 8.18 13.85; 1.34 5.54 6.00; 2.69 4.08 7.89; 1.34 5.60 9.78; 2.69 4.15 11.61; 1.34 5.28 13.76"}, "run_times": ["structure search with the learned potential PET-MAD and D3 (95 atoms): 211 s on 16 vCPUs (AMD EPYC).", "r²SCAN+rVV10 relaxation of the stack in our DFT code (95 atoms): 176 s on 16 vCPUs (AMD EPYC).", "r²SCAN+rVV10 gating of the stack with frozen ions in our DFT code (95 atoms): 231 s on 16 vCPUs (AMD EPYC).", "r²SCAN+rVV10 gating of the stack with relaxed ions in our DFT code (95 atoms): 640 s on 16 vCPUs (AMD EPYC).", "r²SCAN+rVV10 dielectric response of the bulk crystal in our DFT code (4 atoms): 13 s on 16 vCPUs (AMD EPYC)."]}